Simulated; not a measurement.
{"formula": "Rb2NpBr2Cl4", "space_group": "I4/mmm", "property": "magnetic ordering temperature, exchange couplings and magnons", "method": {"name": "r²SCAN+U (U = 1 eV on Np) fit to collinear orders' energies, with a classical Monte Carlo", "program": "The DFT code and UppASD 6.0.2", "known_error": "Our tests had too few crystals with such spins to give its error."}, "notes": ["These values belong to the calculated collinear order, which may well not be the real one, and another order would have others.", "The couplings are from the energies of collinear orders, with the relaxed crystal held. 10 runs were made, in cells of up to 36 atoms. The k-meshes have 9 to 27 points.", "The Curie–Weiss temperature is much rougher than an ordering temperature, and can have the wrong sign where couplings compete.", "With the same couplings, quantum spins S would have mean-field and Curie–Weiss temperatures (S + 1)/S times as large as these classical ones.", "With a U the couplings and magnons may still be too strong. Classical spins order too low, which can hide that in the temperature.", "The remaining notes are on the crystal's structure and ground state.", "The ground state's moments on neptunium are the spins alone, without the orbital moments that spin–orbit coupling brings. The real moments on neptunium, and their order, may be quite different, or they may vanish.", "With spin–orbit coupling a gap in r²SCAN+U is usually too narrow, so it needn't be nearer the real one than the gap without.", "r²SCAN+U can choose the wrong magnetic order, or give one to a crystal that really has none."], "caution": "Some of these results are doubtful; see the notes after them.", "values": {"neel_temperature_K": null}, "structure": {"cell": {"a": 7.473, "c": 10.831}, "sites": [["Rb", "4d", 0, 0.5, 0.25], ["Np", "2a", 0, 0, 0], ["Br", "4e", 0, 0, 0.2562], ["Cl", "8h", 0.2458, 0.2458, 0]], "relaxed_in": "r²SCAN+U (U = 1 eV on Np)", "starting_structure": "a calculated one from the Alexandria database"}, "ground_state": {"method": "r²SCAN+U", "program": "dft", "energy_above_hull_meV_per_atom": 7, "magnetic_order": "antiferromagnetic", "kind_of_order_is_decided_in_this_method": false}, "notes_on_the_results": {"notes": ["Because of the f moments of Np, none of the figures below is given as a value.", "They are fitted to E = −Σ J e·e over pairs of unit vectors, so a positive J favours parallel spins. There are 2 couplings, out to 7.6 Å, which take in those of longer bonds. The fit misses the energies by 0.00 meV per spin, where those energies span 0.35 meV per spin. The spins are Np 3.0 μB, by the orders' net moments. Spin–orbit coupling is left out, and the functional describes the f moments of Np badly, so what follows may be far from the truth.", "The chief couplings in meV, each with the first atom's number of such neighbours and how their spins lie: Np–Np −0.02 (4 at 7.47 Å, parallel), −0.04 (8 at 7.57 Å, opposed).", "All of one atom's couplings add up to: Np +0.28 meV. In such a sum each counts as positive where it favours this order. In the model, parallel spins lie 0.35 meV per spin above this order, with the structure held.", "In the model this order is stable against every small turn, so no spiral, canting or other order lies lower.", "In a classical Monte Carlo (UppASD) it orders at 0.79 K, against 1.1 K in mean field. The Curie–Weiss temperature is −1.6 K for these classical spins.", "Magnons, by UppASD's linear spin-wave theory without anisotropy: their band is 0.23 meV wide, and long waves travel at 0.19 km/s in the fastest direction and 0.10 in the slowest.", "The remaining notes are on the crystal's structure and ground state.", "The magnetic order is undecided, since the lowest states are too close to rank with confidence. The spins lie 7.5 Å or more apart and hardly couple, so they would be paramagnetic at all but the lowest temperatures.", "The gap depends on the order: in r²SCAN+U and on the same k-points, another state, with a net moment of 3.0 μB per formula unit, has a gap that is 0.17 eV narrower."]}, "run_times": {"this_property": ["r²SCAN+U single point, 6 runs (18 atoms, spin-polarised): from 43 s (3×3×3 k-mesh) to 94 s (18 k-points) on 4 vCPUs (Intel Xeon), summing to 6.9 min.", "r²SCAN+U single point, 4 runs (36 atoms, spin-polarised): from 24 s (9 k-points) to 68 s (12 k-points) on 16 vCPUs (Intel Xeon), summing to 3.6 min.", "UppASD, classical Heisenberg Monte Carlo temperature scan with the model's ground state and spin waves (2 spins and 12 couplings per cell, supercells of some thousands of spins): 16 s on 16 vCPUs (Intel Xeon).", "Together these used 90 vCPU-minutes."]}}